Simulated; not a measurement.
{"formula": "TiMnAu6", "space_group": "C2/m", "property": "relaxed structure and formation energy", "method": {"name": "r²SCAN", "program": "our DFT code", "known_error": "On magnetic metals in our tests, it missed measured formation enthalpies by 0.08 eV per atom and volumes by 2% on average. Its competing phases and elements may have used any of our builds. Put on one zero, their energies agreed within 0.13 meV per atom in nine of ten, but about one magnetic run in fifty ended in another state."}, "notes": ["A learned potential took the relaxation's first steps, and DFT finished it. No distortion of lower symmetry was looked for, except any that an order of spins or orbitals brings, so the crystal may be unstable against one.", "The values with spin–orbit coupling rest on a further run, with no atom moved and the spins started along c. All the others leave it out. In our tests on six compounds, our DFT code and VASP differed by 0.01 eV per atom on average in the coupling's effect on the formation energy.", "The hull is built from a list of measured and predicted phases of these elements, in the same method. Most of those were relaxed by a learned potential and then loosely by DFT, which in a few left the potential's cell as it was.", "In our tests the cohesive energies of 22 transition metals missed by 0.4 eV per atom on average, and a compound carries its elements' errors in proportion.", "The states at the Fermi level are averaged over about 0.1 eV.", "A label such as Au1 counts that element's sites, in the structure's order.", "The formation energy is relative to ω-Ti (lower in r²SCAN than its usual form), antiferromagnetic δ-Mn (lower in r²SCAN than its usual form) and fcc Au.", "Our list of phases has no other structure of this formula, so none was compared.", "r²SCAN can give a metal moments that are too large, or that the real one lacks, and can choose the wrong order."], "caution": "Some of these results are doubtful; see the notes after them.", "values": {"formation_energy_eV_per_atom": -0.265, "energy_above_hull_meV_per_atom": 42, "cohesive_energy_eV_per_atom": 3.82, "band_gap_eV": 0.0, "states_at_fermi_level_per_eV_per_atom": 0.43, "unenhanced_sommerfeld_coefficient_mJ_per_K2_per_mol_of_atoms": 1.01, "density_g_per_cm3": 15.72, "volume_Å3_per_atom": 16.96, "magnetic_order": "ferromagnetic", "kind_of_order_is_decided_in_this_method": false, "net_moment_μB_per_formula_unit": 4.68, "formation_energy_with_spin_orbit_eV_per_atom": -0.288, "band_gap_with_spin_orbit_eV": 0.0, "states_at_fermi_level_with_spin_orbit_per_eV_per_atom": 0.43, "dimensions_of_bonding": 3, "is_polar": false, "nearest_neighbours_Å": {"Au–Au": 2.85, "Mn–Au": 2.86, "Ti–Au": 2.86}, "neighbours": {"Ti": "12 Au (6 at 2.86, 2 at 2.87 and 4 at 2.89 Å) [cuboctahedron]", "Mn": "12 Au at 2.86 to 2.94 Å [cuboctahedron]", "Au1": "8 Au (2 at 2.85, 4 at 2.88 and 2 at 2.92 Å), 3 Ti at 2.86 Å and 1 Mn at 2.89 Å [cuboctahedron]", "Au2": "8 Au at 2.86 to 2.94 Å, 3 Mn (2 at 2.86 and 1 at 2.90 Å) and 1 Ti at 2.87 Å [cuboctahedron]", "Au3": "8 Au at 2.85 to 2.89 Å, 2 Ti at 2.89 Å and 2 Mn at 2.94 Å [cuboctahedron]"}, "lowest_mixture_of_other_formulas": [{"formula": "MnAu4", "space_group": "I4/m", "share_of_atoms": 0.625, "formation_energy_eV_per_atom": -0.199, "structure_is_from": "the Materials Project"}, {"formula": "TiAu2", "space_group": "Cmcm", "share_of_atoms": 0.375, "formation_energy_eV_per_atom": -0.489, "structure_is_from": "our own calculations"}], "energy_above_that_mixture_meV_per_atom": 42}, "structure": {"cell": {"a": 8.99, "b": 4.109, "c": 8.277, "beta": 117.45}, "sites": [["Ti", "2a", 0, 0, 0], ["Mn", "2c", 0, 0, 0.5], ["Au", "4i", 0.2498, 0, 0.8776], ["Au", "4i", 0.2515, 0, 0.3735], ["Au", "4i", 0.497, 0, 0.7524]], "relaxed_in": "r²SCAN", "before_relaxation": {"source": "a calculated one from the Alexandria database", "space_group": "C2/m", "cell": {"a": 9.041, "b": 4.16, "c": 8.316, "beta": 117.41}, "sites": [["Ti", "2a", 0, 0, 0], ["Mn", "2c", 0, 0, 0.5], ["Au", "4i", 0.2494, 0, 0.8764], ["Au", "4i", 0.2509, 0, 0.3742], ["Au", "4i", 0.498, 0, 0.7524]]}}, "notes_on_the_results": {"notes": ["The magnetic order is undecided, since the lowest states are too close to rank with confidence."]}, "run_times": {"relaxation_and_ground_state": ["The learned potential PET-OMat, first guess at the structure, which DFT may not use (8 atoms): 8 s on 4 vCPUs (AMD EPYC).", "Our DFT code, r²SCAN single point (8 atoms, 64 k-points, spin-polarised): 17 s on 4 vCPUs (Intel Xeon).", "Our DFT code, r²SCAN single point, 14 runs (spin-polarised): from 10 s (8 atoms, 288 k-points, light settings) to 2.5 min (32 atoms, 96 k-points, light settings) on 16 vCPUs, summing to 7.7 min.", "Our DFT code, r²SCAN relaxation, 2 runs (spin-polarised, 5 steps): 30 s (8 atoms, 288 k-points) and 91 s (16 atoms, 168 k-points) on 16 vCPUs (Intel Xeon).", "Our DFT code, r²SCAN single point with band energies (8 atoms, 720 k-points, bands at 482 k-points, spin-polarised): 51 s on 16 vCPUs (Intel Xeon).", "Our DFT code, r²SCAN single point with density of states (8 atoms, 189 k-points, 1,512-point k-mesh for the density of states, spin-polarised): 33 s on 16 vCPUs (AMD EPYC).", "Our DFT code, r²SCAN+SOC single point with density of states (8 atoms, 189 k-points, 1,512-point k-mesh for the density of states): 37 s on 16 vCPUs (AMD EPYC).", "Together these used 3.1 vCPU-hours."]}}